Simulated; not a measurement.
{"material": "amorphous Hf₃₉Al₃₂Zr₂₉ oxide", "nominal_atomic_percent": {"Al": 11.27, "Hf": 13.73, "O": 64.79, "Zr": 10.21}, "how_its_cells_were_made": "The learned potential PET-MAD-S 1.6 cooled 6 melts of about 99 atoms (starting temperature 4200 to 4500 K) at 93 to 99 K/ps, with its pressure corrected to DFT's, to 45% of their starting temperature, and then to 300 K in a few ps. VASP, in r²SCAN+rVV10 without spin, then relaxed each glass's atoms and volume at 0 K. Springs kept the hot anions from pairing. So fast a quench leaves more disorder than a real glass has, and the composition may really crystallise or unmix.", "cell": "Number 1 of 6. One cell's values scatter about the glass's.", "atoms_in_the_cell": {"Al": 12, "Hf": 14, "O": 66, "Zr": 10}, "structure": {"method": "A learned potential's quench, last relaxed in r²SCAN+rVV10 by our DFT code.", "cubic_cell_side_angstrom": 10.749, "positions_angstrom": {"Al": [[3.08, 7.71, 7.68], [6.33, 7.25, 3.13], [0.75, 9.18, 2.2], [7.72, 2.72, 2.49], [2.79, 0.73, 2.77], [5.85, 3.28, 4.69], [10.05, 8.58, 4.53], [3.42, 2.23, 5.02], [5.53, 7.77, 5.91], [0.77, 6.22, 4.88], [8.54, 0.7, 9.43], [2.43, 3.49, 1.68]], "Hf": [[5.08, 0.37, 0.9], [0.38, 3.03, 6.5], [2.16, 0.43, 7.45], [3.06, 6.35, 2.66], [2.88, 9.26, 4.88], [10.48, 5.82, 8.19], [4.94, 7.5, 0.11], [1.3, 0.91, 10.56], [9.1, 1.01, 5.38], [6.17, 0.98, 7.25], [10.38, 9.04, 9.64], [0.4, 6.37, 0.8], [3.06, 5.03, 6.27], [9.82, 3.33, 10.42]], "O": [[8.17, 2.56, 9.51], [3.96, 7.28, 9.11], [0.74, 4.86, 9.93], [2.6, 9.19, 6.95], [10.21, 5.58, 3.97], [8.81, 10.13, 10.71], [2.6, 2.36, 3.34], [1.25, 7.51, 2.22], [3.85, 4.43, 2.35], [0.91, 7.98, 4.95], [2.24, 1.85, 9.01], [2.37, 2.94, 6.35], [6.87, 8.91, 3.23], [9.68, 7.68, 8.13], [3.68, 4.47, 8.19], [10.2, 3.61, 8.17], [3.31, 3.84, 10.72], [3.02, 6.55, 0.59], [3.0, 0.96, 1.03], [1.24, 10.18, 8.99], [6.26, 6.64, 4.76], [5.94, 2.91, 7.95], [2.36, 5.68, 4.48], [9.79, 9.94, 5.55], [0.83, 7.31, 9.82], [7.32, 10.56, 5.89], [6.85, 0.14, 1.73], [9.84, 9.13, 2.87], [1.77, 10.14, 3.25], [10.37, 2.58, 4.69], [6.94, 7.86, 0.42], [7.88, 1.3, 3.82], [6.86, 0.3, 8.9], [8.77, 5.19, 9.48], [0.95, 2.64, 1.03], [9.72, 4.95, 1.15], [4.03, 6.92, 6.39], [4.47, 0.18, 2.91], [7.33, 4.0, 1.11], [4.61, 9.44, 0.13], [4.97, 9.38, 5.29], [0.66, 9.89, 0.64], [1.92, 6.38, 7.79], [6.99, 4.13, 5.71], [4.22, 0.91, 7.83], [2.83, 0.54, 5.36], [1.37, 4.9, 2.1], [5.82, 5.55, 10.52], [0.37, 1.1, 6.8], [8.93, 5.31, 6.78], [8.44, 3.97, 3.54], [9.51, 7.6, 0.55], [0.76, 5.09, 6.3], [5.98, 2.96, 2.93], [9.27, 2.44, 1.65], [10.24, 1.39, 9.94], [3.58, 7.98, 3.63], [9.26, 10.18, 8.28], [8.86, 7.58, 5.29], [5.3, 1.63, 5.21], [5.08, 6.73, 2.05], [7.81, 6.47, 2.59], [5.26, 2.2, 10.73], [4.27, 3.91, 5.13], [6.65, 8.08, 7.2], [8.25, 2.01, 6.87]], "Zr": [[7.89, 3.78, 7.8], [5.32, 4.01, 1.07], [7.86, 5.92, 0.55], [2.68, 5.59, 9.61], [8.17, 9.11, 1.5], [6.22, 10.7, 3.99], [8.41, 8.85, 6.95], [10.36, 3.75, 2.83], [8.2, 5.59, 4.8], [4.15, 2.67, 9.01]]}}, "density": {"method": "The volume that VASP's r²SCAN+rVV10 gave after the learned potential's quench.", "known_error": "It was 4% from the measured density (root mean square) in 45 oxide glasses and dense films.", "g_per_cm3": 6.41}, "thermal_conductivity": {"method": "Calculated by the harmonic theory of Allen and Feldman, in r²SCAN+rVV10 without spin, by our plane-wave PAW DFT code. That relaxed the cell's atoms again at its volume, to 0.003 eV/Å, and found its force constants by perturbation theory, at 500 eV and Γ. They were interpolated to 4×4×4 wavevectors, with the long-ranged forces of the Born charges. A mode's diffusivity sums its couplings to the others by the heat flux, and we gave that sum's delta function a Gaussian's standard deviation of 1.2 meV, which is four spacings of the lower half of the modes. The modes have Bose–Einstein statistics, and the structure is frozen at every temperature. Anharmonicity, the long free paths of sound waves, any electrons' heat and a film's interfaces are left out.", "known_error": "It usually reads low, and it failed its check on films. For about 55 bulk oxide glasses at room temperature, it gave a median 0.8 of the measured value, and 0.65 to 1.1 for eight in ten. About a quarter of those were measured as diffusivities, which we multiplied by our own heat capacities. For 19 oxide and nitride films the median was 0.8 too, but that range was 0.5 to 1.6, and it predicted the changes between one laboratory's films no better than assuming none. In–Zn and In–Ga–Zn oxides read 0.45 to 0.75, and no oxide of Hf or Zr could be checked. Other temperatures are nearly unchecked, and the cold values can be much lower still, as Si₃N₄'s was at 100 K.", "at_300_k_w_per_m_k": 0.858, "along_x_y_and_z_at_300_k_w_per_m_k": [0.848, 0.859, 0.868], "by_temperature_w_per_m_k": {"100 K": 0.38, "150 K": 0.552, "200 K": 0.686, "250 K": 0.786, "300 K": 0.858, "400 K": 0.952, "500 K": 1.01, "600 K": 1.04}}, "dielectric_response": {"method": "Perturbation theory in r²SCAN+rVV10 by our DFT code, on a shifted 2×2×2 mesh, with the ions' part from the harmonic modes at Γ. One soft mode can dominate that part in a cell.", "known_error": "These weren't themselves checked against measurements. In 356 oxide cells both constants were a median 2% above those of a method in VASP, whose static constant erred by about 25% against measured oxides. That one was 1.6 to 1.8 times too high for five of nine films with much La or Zr, and only 0.4 to 0.6 of the four highest measured constants, those of Nb₂O₅, SrTa₂O₆, LaLuO₃ and a bismuth borate.", "electronic_dielectric_constant": 3.94, "static_dielectric_constant": 15.6, "mean_born_charges_e": {"Al": 2.96, "Hf": 4.82, "O": -2.3, "Zr": 4.88}}, "run_times": ["r²SCAN+rVV10 relaxation, perturbation theory with a field and Allen–Feldman sums in our DFT code (102 atoms): 601 s on 16 vCPUs (AMD EPYC)."]}